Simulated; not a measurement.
{"formula": "CuSBr", "space_group": "P-3m1", "property": "relaxed structure and formation energy", "method": {"name": "r²SCAN+rVV10", "program": "dft", "known_error": "On layered crystals in our tests, it missed measured formation enthalpies by 0.08 eV per atom and volumes by 1.9% on average. Its competing phases and elements may have used any of our builds. Put on one zero, their energies agreed within 0.13 meV per atom in nine of ten, but about one magnetic run in fifty ended in another state."}, "notes": ["The hull is built from a list of measured and predicted phases of these elements, in the same method. Most of those were relaxed by a learned potential and then loosely by DFT, which in a few left the potential's cell as it was.", "In our tests the cohesive energies of 22 transition metals missed by 0.4 eV per atom on average, and a compound carries its elements' errors in proportion.", "The states at the Fermi level are averaged over about 0.1 eV.", "The formation energy is relative to fcc Cu, orthorhombic S₈ and solid Br₂.", "r²SCAN binds monovalent Cu in halides too weakly against divalent Cu and the metal, by 0.3 to 0.5 eV for each Cu atom in our tests against measurement. So it makes the real CuCl, CuBr and CuI unstable, and halides with less Cu too stable."], "structure": {"cell": {"a": 3.64, "c": 10.455}, "sites": [["Cu", "2d", "1/3", "2/3", 0.2084], ["S", "2c", 0, 0, 0.0956], ["Br", "2d", "1/3", "2/3", 0.6509]], "relaxed_in": "r²SCAN+rVV10", "before_relaxation": {"source": "a calculated one from the Alexandria database", "space_group": "C2/m", "cell": {"a": 6.934, "b": 3.567, "c": 11.216, "beta": 100.35}, "sites": [["Cu", "4i", 0.212, 0, 0.1902], ["S", "4i", 0.4733, 0, 0.9077], ["Br", "4i", 0.1671, 0, 0.6649]]}}, "values": {"formation_energy_eV_per_atom": -0.306, "energy_above_hull_meV_per_atom": 12, "cohesive_energy_eV_per_atom": 3.2, "band_gap_eV": 0.0, "states_at_fermi_level_per_eV_per_atom": 0.3, "unenhanced_sommerfeld_coefficient_mJ_per_K2_per_mol_of_atoms": 0.71, "density_g_per_cm3": 4.86, "volume_Å3_per_atom": 20.0, "magnetic_order": "none", "dimensions_of_bonding": 2, "is_polar": false, "nearest_neighbours_Å": {"S–S": 2.0, "Cu–S": 2.41, "Cu–Br": 2.57}, "neighbours": {"Cu": "3 S at 2.41 Å and 3 Br at 2.57 Å [CuS₃Br₃ octahedron, angles 86 to 98°]", "S": "1 S at 2.00 Å and 3 Cu at 2.41 Å", "Br": "3 Cu at 2.57 Å"}, "shortest_distances_of_other_pairs_Å": {"Cu–Cu": 3.64}, "lowest_mixture_of_other_formulas": [{"formula": "CuBr2", "space_group": "C2/m", "share_of_atoms": 0.5, "formation_energy_eV_per_atom": -0.422, "structure_is_from": "the Materials Project"}, {"formula": "CuS2", "space_group": "Pnnm", "share_of_atoms": 0.5, "formation_energy_eV_per_atom": -0.214, "structure_is_from": "the Materials Project"}], "energy_above_that_mixture_meV_per_atom": 12}, "notes_on_the_results": {"notes": ["DFT reaches this structure both by itself and after a learned potential has taken the relaxation's first steps. No distortion of lower symmetry was looked for, except any that an order of spins or orbitals brings, so the crystal may be unstable against one.", "The crystal's relaxation began in space group C2/m with 6 atoms in the primitive cell, and ended within 0.03 Å of the higher symmetry of space group P-3m1.", "Through its 3 S and 3 Br, Cu shares edges with 6 Cu.", "The strongest bonds, judged by their lengths, form layers, and the shortest contact between those is Br–Br at 3.79 Å.", "Another structure of this formula, one built by analogy with a form of CuTeBr, in space group Fddd, lies 53 meV per atom above the crystal.", "No lower state came from starting with parallel or opposed spins."]}, "run_times": {"relaxation_and_ground_state": ["The learned potential PET-MAD, first guess at the structure, which DFT may not use (6 atoms): 15 s on 4 vCPUs (Intel Xeon).", "r²SCAN+rVV10 single point, 5 runs (6 atoms): from 11 s (288 k-points, light settings) to 15 s (80 k-points, spin-polarised) on 4 vCPUs (Intel Xeon), summing to 65 s.", "r²SCAN+rVV10 single point, 7 runs (spin-polarised, light settings): from 7 s (6 atoms, 300 k-points) to 21 s (12 atoms, 144 k-points) on 16 vCPUs (Intel Xeon), summing to 78 s.", "r²SCAN+rVV10 relaxation, 6 runs (6 atoms): from 10 s (300 k-points, 6 steps) to 51 s (324 k-points, spin-polarised, 14 steps) on 16 vCPUs (Intel Xeon), summing to 2.7 min.", "r²SCAN+rVV10 relaxation (6 atoms, 120 k-points, 6 steps): 26 s on 4 vCPUs (Intel Xeon).", "r²SCAN+rVV10 single point with band energies (6 atoms, 384 k-points, bands at 481 k-points): 13 s on 16 vCPUs (Intel Xeon).", "Together these used 75 vCPU-minutes."]}}